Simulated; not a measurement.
{"formula": "BaSr3Ca2Mo2O12", "space_group": "R3m", "property": "Seebeck coefficient against doping and temperature", "of": {"carriers": "holes"}, "method": {"name": "Boltzmann equation at a constant relaxation time, on r²SCAN's bands with spin–orbit coupling", "program": "The DFT code and BoltzTraP2 26.3.1", "known_error": "In our only tests with gaps over 1 eV in r²SCAN, on three oxides and TiCoSb, whose gaps reach 2.2 eV, it fell short of all 14 measured coefficients, typically by a third. Our checks add no k-points between the lines that a note describes, so a value can occasionally be off by several times what they show, above all where many bands cross near an edge, as in a supercell."}, "notes": ["Each mass is that of one parabolic band with as many holes and the same conductivity or Seebeck coefficient.", "The values without an axis are for grains of all orientations side by side.", "While one sign of carrier conducts, the coefficient depends on how the relaxation time changes with energy, and not on its length. The second set of values has scattering in proportion to the density of states, which in doped crystals missed measurements by more, nearly always falling short, and sometimes had the wrong sign.", "Doping only moves the Fermi level in the static crystal's bands, which is crude at 10²¹ per cm³. Phonon drag and polarons are left out, and whether the crystal can be so doped or so heated isn't calculated.", "The remaining notes are on the crystal's structure and ground state.", "The gap in r²SCAN is typically 20 to 30% too narrow, by our tests."], "caution": "Some of these results are doubtful; see the notes after them.", "values": {"net_doping_per_cm3": [1e+18, 1e+19, 1e+20, 1e+21], "seebeck_coefficient_microvolt_per_K": {"300 K": [742, 544, 348, 160], "600 K": [811, 612, 414, 217], "900 K": [845, 647, 448, 251]}, "seebeck_coefficient_with_scattering_by_density_of_states_microvolt_per_K": {"300 K": [666, 468, 279, 127], "600 K": [776, 578, 381, 194], "900 K": [821, 622, 424, 229]}, "seebeck_coefficient_by_axis_microvolt_per_K": {"a": {"300 K": [745, 546, 350, 164], "600 K": [815, 616, 418, 221], "900 K": [849, 650, 452, 254]}, "c": {"300 K": [736, 538, 341, 152], "600 K": [800, 602, 404, 207], "900 K": [836, 638, 440, 242]}}, "conductivity_over_relaxation_time_1e18_per_ohm_m_s": {"300 K": [0.011, 0.11, 1.1, 11], "600 K": [0.0099, 0.099, 0.98, 9.5], "900 K": [0.0087, 0.087, 0.86, 8.4]}, "conductivity_over_relaxation_time_by_axis_1e18_per_ohm_m_s": {"a": {"300 K": [0.012, 0.12, 1.2, 11], "600 K": [0.011, 0.11, 1.1, 10], "900 K": [0.0094, 0.094, 0.94, 9.2]}, "c": {"300 K": [0.01, 0.1, 1.0, 9.8], "600 K": [0.0085, 0.085, 0.85, 8.0], "900 K": [0.0071, 0.071, 0.71, 6.8]}}, "fermi_level_below_the_valence_band_top_eV": {"300 K": [-0.15, -0.09, -0.03, 0.05], "600 K": [-0.36, -0.24, -0.12, 0.01], "900 K": [-0.59, -0.41, -0.23, -0.04]}, "conductivity_mass_in_electron_masses": {"300 K": [2.5, 2.5, 2.5, 2.6], "600 K": [2.9, 2.9, 2.9, 3.0], "900 K": [3.3, 3.3, 3.3, 3.4]}, "seebeck_mass_in_electron_masses": {"300 K": [6.9, 6.9, 6.9, 6.7], "600 K": [5.8, 5.8, 5.8, 5.6], "900 K": [5.1, 5.1, 5.1, 4.9]}, "highest_power_factor_over_relaxation_time_1e10_W_per_m_K2_s": {"300 K": 28, "600 K": 45, "900 K": 53}, "doping_at_that_power_factor_per_cm3": {"300 K": 1e+21, "600 K": 1e+21, "900 K": 1e+21}, "seebeck_coefficient_at_that_power_factor_microvolt_per_K": {"300 K": 163, "600 K": 217, "900 K": 251}, "gap_of_these_bands_eV": 2.47}, "structure": {"cell": {"a": 5.842, "c": 28.94}, "sites": [["Ba", "3a", 0, 0, -0.0011], ["Sr", "3a", 0, 0, 0.2416], ["Sr", "3a", 0, 0, 0.4948], ["Sr", "3a", 0, 0, 0.7472], ["Ca", "3a", 0, 0, 0.1242], ["Ca", "3a", 0, 0, 0.6242], ["Mo", "3a", 0, 0, 0.3753], ["Mo", "3a", 0, 0, 0.8747], ["O", "9b", 0.1568, 0.8432, 0.3394], ["O", "9b", 0.1559, 0.8441, 0.8376], ["O", "9b", 0.1798, 0.8202, 0.58], ["O", "9b", 0.1822, 0.8178, 0.0823]], "relaxed_in": "r²SCAN", "starting_structure": "a calculated one from the Materials Project"}, "ground_state": {"method": "r²SCAN", "program": "dft", "energy_above_hull_meV_per_atom": 52, "magnetic_order": "none"}, "notes_on_the_results": {"notes": ["The bands have a gap of 2.47 eV, against a gap of 2.47 eV without spin–orbit coupling.", "Within 0.3 eV of their top, the valence bands have maxima at Γ (one valley, shared by 2 bands), at Γ (one valley, 0.03 eV lower), at a point near k = (0, 0, 1.08) (2 valleys, 0.19 eV lower), at the zone-boundary point k = (0, 0, 1.5) (one valley, in one spin–orbit branch, 0.28 eV lower) and further off at other points. Here k is in the reciprocal axes of the conventional cell. Valleys with a barrier of under 15 meV between them count as one. Where the coupling parts the spins, a valley that is named for a point may lie beside it. Where two bands cross, the interpolation can make the crossing look like a valley.", "The sums count the calculated bands' states within 1.2 eV of the band edges, with BoltzTraP2's limit on the Fermi function's argument (fd._FD_XMAX) set to 60. For the second set, our script finds the mean squared velocity at each energy in bins of 0.005 meV, on up to eight randomly shifted k-meshes.", "BoltzTraP2 interpolated the bands from 319 k-points that symmetry leaves distinct, and misses further points near the edges by about 1 meV. The crystal's lattice planes lie up to 9.6 Å apart, so each k-point near a band edge was put on a line of 16 across the zone, at right angles to those planes. As a check, the sums were repeated with lines of half as many, and with a Fourier series that is smoother from one line to the next, each time with other random shifts. That changes the given tables of Seebeck coefficients and conductivities by 2% or less, with a coefficient's size taken as at least 86 μV/K and at most 500.", "The highest power factor is sought among the dopings of 10¹⁷ to 10²¹ per cm³ that give the coefficient the carriers' own sign, and leave the Fermi level within 0.5 eV of the gap. At 600 and 900 K it is still rising at one of those limits."]}, "run_times": {"this_property": ["r²SCAN+SOC single point with band energies, 2 runs (20 atoms, 32 k-points): 49 s (bands at 28 k-points) and 2.5 min (bands at 132 k-points) on 16 vCPUs (Intel Xeon).", "r²SCAN+SOC single point with band energies (20 atoms, 32 k-points, bands at 201 k-points): 3.1 min on 16 vCPUs (Intel Xeon).", "BoltzTraP2, band interpolation and Boltzmann transport, 3 runs (20 atoms, 42 bands): from 33 s to 48 s (both of those: 319 irreducible k-points) on 4 vCPUs (Intel Xeon), summing to 2.1 min.", "BoltzTraP2, band interpolation and search for valleys (20 atoms, 42 bands, 124 irreducible k-points): 2 s on 4 vCPUs (Intel Xeon).", "Together these used 1.9 vCPU-hours."]}}